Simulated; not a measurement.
{"formula": "La2Mg6Ga3", "space_group": "P-62m", "property": "Bader charges", "method": {"name": "r²SCAN, with Bader's analysis of the density", "program": "our DFT code", "known_error": "In our tests on over 100 crystals, our DFT code's and VASP's mean charges of an element differed by 0.01 e in the median, and by about 0.3 e at most, in perchlorates, where our DFT code's match a calculation with all the electrons."}, "notes": ["A Bader charge is not an oxidation state: in a salt it's usually smaller, and in an alloy it also counts how the atoms share the space.", "Our own script averages the atoms' charges, and gives any maximum of the density on a bond between two like atoms of a non-metal or metalloid to those atoms.", "Electrons between the atoms, as in an electride, count as an atom's unless the density has a maximum there."], "caution": "Some of these results are doubtful; see the notes after them.", "structure": {"cell": {"a": 8.278, "c": 4.511}, "sites": [["La", "2c", "1/3", "2/3", 0], ["Mg", "3f", 0.209, 0, 0], ["Mg", "3g", 0.7118, 0, 0.5], ["Ga", "3g", 0.385, 0, 0.5]], "relaxed_in": "r²SCAN", "starting_structure": "a calculated one from the Alexandria database"}, "values": {"mean_charges_e": {"La": 1.36, "Mg": null, "Ga": -2.9}, "mean_basin_volumes_Å3": {"La": 26.9, "Mg": 11.6, "Ga": 45.9}, "electrons_outside_the_atoms_per_formula_unit": null}, "ground_state": {"method": "r²SCAN", "program": "our DFT code", "energy_above_hull_meV_per_atom": 76, "magnetic_order": "none"}, "notes_on_the_results": {"notes": ["The density has maxima away from the nuclei, whose 0.62 electrons per formula unit belong to no atom.", "Some are so faint that a small change of the density could remove them. Mg has +1.10 e with them and about +1.00 without, so its charge is not settled.", "The basins leave out 3% of the cell, where the density is under 0.001 electrons per bohr³ or belongs to no atom."]}, "run_times": {"this_property": ["Our DFT code, r²SCAN single point with Bader charges (11 atoms, 396 k-points): 66 s on 4 vCPUs (Intel Xeon)."]}}